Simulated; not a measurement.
{"formula": "Ni9In2Sn", "space_group": "P4/mmm", "property": "orbital make-up of the electronic states", "method": {"name": "r²SCAN, with Löwdin's projections of the states", "program": "our DFT code", "known_error": "In our tests on 61 crystals, our DFT code and VASP agreed within 0.05 eV on a centre and 1 point on a share nine times in ten, but another choice of orbitals often changes a share by 10 to 60% of itself, and typically moves a centre by 0.1 eV, or by 0.3 for an early metal's d and 0.7 for a metal's p."}, "notes": ["Our DFT code projects the states on free atoms' orbitals, made orthogonal by Löwdin's method, and our own script averages over energy, so counts and shares are approximate.", "A shell's centre is the mean energy of the middle 80% of its filled states, over all its element's atoms, and its marks are the means around their 10% and 90% points. Its count includes its share of the bonds, so a formally empty shell has one too.", "Energies are from the Fermi level, and states are counted down to −12 eV, or −17 for In 5s, In 5p, Sn 5s and Sn 5p. A shell may have gaps between its marks, so its centre is a mean and needn't be a level. Weight in a distant band can pull a mark far out, and the centre too.", "Densities of states are of both spins, and are converged to about 5%, except beside narrow peaks and in dips. Those at the Fermi level are averaged over about 0.1 eV, so beside a steep edge they take in its tail.", "The rest of the states lies in shells that aren't named, such as most elements' outer s, or in no orbital, as between the atoms. Most metals' empty p shells aren't projected on, so their neighbours' counts and shares take in part of that weight.", "These states are calculated without spin–orbit coupling, which would split In 5p and Sn 5p."], "caution": "The crystal's structure or ground state is in some doubt; see the notes after the results.", "structure": {"cell": {"a": 3.696, "c": 11.085}, "sites": [["Ni", "1a", 0, 0, 0], ["Ni", "2e", 0, 0.5, 0.5], ["Ni", "2g", 0, 0, 0.3324], ["Ni", "4i", 0, 0.5, 0.1655], ["In", "2h", 0.5, 0.5, 0.3333], ["Sn", "1c", 0.5, 0.5, 0]], "relaxed_in": "r²SCAN", "starting_structure": "a calculated one from the Alexandria database"}, "values": {"filled_shells": {"Ni 3d": {"electrons_per_atom": 8.9, "centre_eV": -1.77, "lower_mark_eV": -3.3, "upper_mark_eV": -0.7}, "In 5s": {"electrons_per_atom": 1.3, "centre_eV": -6.64, "lower_mark_eV": -9.1, "upper_mark_eV": -2.1}, "In 5p": {"electrons_per_atom": 2.5, "centre_eV": -4.06, "lower_mark_eV": -7.3, "upper_mark_eV": -1.7}, "Sn 5s": {"electrons_per_atom": 1.5, "centre_eV": -8.51, "lower_mark_eV": -10.7, "upper_mark_eV": -2.8}, "Sn 5p": {"electrons_per_atom": 2.9, "centre_eV": -4.56, "lower_mark_eV": -7.2, "upper_mark_eV": -2.1}}, "states_at_the_fermi_level_per_eV_per_atom": 0.77, "mean_states_per_eV_per_atom_in_ranges_from_the_fermi_level": {"−1.5 to 0 eV": 2.19, "−0.3 to 0 eV": 0.65, "0 to 0.3 eV": 0.68, "0 to 1.5 eV": 0.45}, "shares_at_the_fermi_level_percent": {"Ni 3d": 86, "In 5p": 3, "In 5s": 2, "Sn 5p": 2, "Sn 5s": 1, "the rest": 5}, "states_at_the_fermi_level_per_eV_per_atom_of_its_element": {"Ni 3d": 0.89, "In 5s": 0.11, "In 5p": 0.16, "Sn 5s": 0.078, "Sn 5p": 0.2}}, "ground_state": {"method": "r²SCAN", "program": "our DFT code", "energy_above_hull_meV_per_atom": 51, "magnetic_order": "ferromagnetic"}, "notes_on_the_results": {"notes": ["Within 1.5 eV of the Fermi level the density of states, per eV and atom and averaged over about 0.1 eV, is highest (3.52) at −1.25 eV. It stays above half of that from −1.63 to −0.58 eV, which reaches beyond those 1.5 eV. Within 1.5 eV of the Fermi level it is lowest (0.31) at the upper end of that range.", "The remaining notes are on the crystal's structure and ground state.", "DFT often gives a metal weak moments that the real one lacks, so this one's may not be real."]}, "run_times": {"this_property": ["Our DFT code, r²SCAN single point with density of states (12 atoms, 400 k-points, 1,944-point k-mesh for the density of states, spin-polarised): 63 s on 16 vCPUs (AMD EPYC)."]}}